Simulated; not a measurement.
{"material": "amorphous Ge₁₅Se₆₃.₈S₂₁.₂", "family": "chalcogenide glasses", "design": {"Ge": 15, "As": 0, "Sb": 0, "Si": 0, "Ga": 0, "chalcogens": {"Se": 75, "S": 25}}, "nominal_atomic_percent": {"Ge": 15, "Se": 63.75, "S": 21.25}, "method": "A learned potential (a NEP fitted to r²SCAN-D3) cooled 16 melts of about 400 atoms from 1400 K at 0.5 K/ps in LAMMPS. The melts were cooled under 0.1 GPa, which was then released. The densities and neighbours are the potential's, at 300 K, over the 16 that stayed amorphous. The mean coordination counts an atom's neighbours, which lie within 1.18 times the sum of the covalent radii. The neighbours are counted in the same way. The rest are means over small cells, which the potential quenched faster. r²SCAN-D3 in the DFT code relaxed the atoms without spin, in a cell whose volume the potential had set, and HSE06 was run on the result. A gap lies between a cell's highest filled and lowest empty levels at Γ. The gap without tail states leaves about four orbitals per hundred atoms out of each band. The formation energy is from the elements' crystals, with no correction. The quench is many orders of magnitude faster than any real melt's, and the glass has no hydrogen or pores, so a deposited film may be denser or lighter. This composition may crystallise or unmix when it is really melted. In tests r²SCAN-D3 lowered the potential's resting cells by 20 to 75 meV/atom, so the potential's structures are approximate.", "check_against_measurements": {"summary": "This method's density was compared with 44 bulk chalcogenide glasses. It was 5% low on average and 12% low at worst, and a change between any two was off by 4.4% (root mean square). Between like glasses of one series it did no better than keeping the volume of an atom constant. The error follows the composition, for a reason that is unchecked. Ge–As–Se glasses with at most 25% Ge and at least 60% Se were 6 to 10% too light and GeS₂ 12%, while selenides with 33 to 40% Ge were within 2%, glasses with Ga within about 3%, and tellurides 0 to 5% too light. The number density is the same quantity over the known mean mass, so it has the same errors. No deposited film was compared, and nor was any gap, formation energy or coordination number.", "properties": {"density": {"bar": "met", "least_change_taken_as_resolved": "13%"}, "number density": {"bar": "met", "least_change_taken_as_resolved": "13%"}}}, "density_g_per_cm3": {"mean": 3.598, "standard_error": 0.008}, "atoms_per_nm3": {"mean": 31.837, "standard_error": 0.073}, "mean_coordination": {"mean": 2.303, "standard_error": 0.001}, "formation_energy_ev_per_atom": {"mean": -0.052, "standard_error": 0.004}, "r2scan_gap_ev": {"mean": 1.414, "standard_error": 0.055}, "r2scan_gap_without_tail_states_ev": {"mean": 1.845, "standard_error": 0.029}, "hse06_gap_ev": {"mean": 2.045, "standard_error": 0.058}, "hse06_gap_without_tail_states_ev": {"mean": 2.497, "standard_error": 0.028}, "each_glass_density_g_per_cm3": [3.61, 3.64, 3.576, 3.599, 3.59, 3.613, 3.568, 3.608, 3.619, 3.672, 3.526, 3.589, 3.606, 3.595, 3.589, 3.562], "neighbours": {"Ge": {"Ge": {"number": 0.01, "distance_angstrom": 2.819}, "S": {"number": 1.431, "distance_angstrom": 2.244}, "Se": {"number": 2.569, "distance_angstrom": 2.387}}, "S": {"Ge": {"number": 1.01, "distance_angstrom": 2.244}, "S": {"number": 0.15, "distance_angstrom": 2.043}, "Se": {"number": 0.84, "distance_angstrom": 2.221}}, "Se": {"Ge": {"number": 0.604, "distance_angstrom": 2.387}, "S": {"number": 0.28, "distance_angstrom": 2.221}, "Se": {"number": 1.117, "distance_angstrom": 2.37}}}, "small_cells": {"asked": 6, "relaxed": 6, "with_hse06": 6, "whose_relaxation_ended_early": 0, "with_crystalline_order": 0}, "run_times": ["a learned potential's quench at 0.5 K/ps in LAMMPS, 4 melts to a run, 4 runs (400 atoms): 5,446 to 5,536 s each on 4 vCPUs (AMD EPYC).", "a learned potential's quench of 6 small cells in LAMMPS (80 atoms): 241 s on 4 vCPUs (AMD EPYC).", "r²SCAN-D3 relaxation, 6 runs (80 atoms): 220 to 1,213 s each on 16 vCPUs (AMD EPYC, Intel Xeon).", "r²SCAN-D3 single point, 6 runs (80 atoms): 9 to 20 s each on 16 vCPUs (AMD EPYC, Intel Xeon).", "HSE06 single point, 6 runs (80 atoms): 24 to 80 s each on 16 vCPUs (AMD EPYC, Intel Xeon)."]}